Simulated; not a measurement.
{"formula": "Y2Rh2Ag", "space_group": "P4/mbm", "property": "orbital make-up of the electronic states", "method": {"name": "r²SCAN, with Löwdin's projections of the states", "program": "our DFT code", "known_error": "In our tests on 61 crystals, our DFT code and VASP agreed within 0.05 eV on a centre and 1 point on a share nine times in ten, but another choice of orbitals often changes a share by 10 to 60% of itself, and typically moves a centre by 0.1 eV, or by 0.3 for an early metal's d and 0.7 for a metal's p."}, "notes": ["Our DFT code projects the states on free atoms' orbitals, made orthogonal by Löwdin's method, and our own script averages over energy, so counts and shares are approximate.", "A shell's centre is the mean energy of the middle 80% of its filled states, over all its element's atoms, and its marks are the means around their 10% and 90% points. Its count includes its share of the bonds, so a formally empty shell has one too.", "Energies are from the Fermi level, and states are counted down to −12 eV, or −17 for Y 4d. A shell may have gaps between its marks, so its centre is a mean and needn't be a level. Weight in a distant band can pull a mark far out, and the centre too.", "Densities of states are of both spins, and are converged to about 5%, except beside narrow peaks and in dips. Those at the Fermi level are averaged over about 0.1 eV, so beside a steep edge they take in its tail.", "The rest of the states lies in shells that aren't named, such as most elements' outer s, or in no orbital, as between the atoms. Most metals' empty p shells aren't projected on, so their neighbours' counts and shares take in part of that weight.", "The d shell of Y is wide enough to take in part of the neighbours' states, so its weight in the filled states and at the Fermi level can be too high."], "values": {"filled_shells": {"Y 4d": {"electrons_per_atom": 1.9, "centre_eV": -2.55, "lower_mark_eV": -4.4, "upper_mark_eV": -0.7}, "Rh 4d": {"electrons_per_atom": 8.5, "centre_eV": -2.32, "lower_mark_eV": -3.6, "upper_mark_eV": -1.2}, "Ag 4d": {"electrons_per_atom": 9.8, "centre_eV": -5.03, "lower_mark_eV": -5.3, "upper_mark_eV": -3.9}}, "states_at_the_fermi_level_per_eV_per_atom": 0.52, "mean_states_per_eV_per_atom_in_ranges_from_the_fermi_level": {"−1.5 to 0 eV": 0.61, "−0.3 to 0 eV": 0.41, "0 to 0.3 eV": 0.61, "0 to 1.5 eV": 0.68}, "shares_at_the_fermi_level_percent": {"Y 4d": 37, "Rh 4d": 33, "Ag 4d": 3, "the rest": 27}, "states_at_the_fermi_level_per_eV_per_atom_of_its_element": {"Y 4d": 0.49, "Rh 4d": 0.43, "Ag 4d": 0.066}}, "structure": {"cell": {"a": 7.364, "c": 3.744}, "sites": [["Y", "4g", 0.1694, 0.6694, 0], ["Rh", "4h", 0.3665, 0.8665, 0.5], ["Ag", "2b", 0, 0, 0.5]], "relaxed_in": "r²SCAN", "starting_structure": "a calculated one from the Alexandria database"}, "ground_state": {"method": "r²SCAN", "program": "our DFT code", "energy_above_hull_meV_per_atom": 42, "magnetic_order": "none"}, "notes_on_the_results": {"notes": ["Within 1.5 eV of the Fermi level the density of states, per eV and atom and averaged over about 0.1 eV, is highest (1.31) at the lower end of that range. Within 1.5 eV of the Fermi level it is lowest (0.24) at −0.40 eV."]}, "run_times": {"this_property": ["Our DFT code, r²SCAN single point with density of states (10 atoms, 250 k-points, 1,458-point k-mesh for the density of states): 18 s on 16 vCPUs (AMD EPYC)."]}}